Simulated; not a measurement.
{"formula": "Li3TlTiS4", "space_group": "P-43m", "property": "point defect", "of": {"defect": "Eu on Li's site"}, "method": {"name": "r²SCAN+rVV10 supercell at one k-point, searched from several starting structures in PBEsol, corrected for its size, and set against HSE06's band edges", "program": "VASP 6.6.1, with our DFT code for the band edges and the permittivity, and pydefect 0.10.1 for the correction", "known_error": "Levels of a 4f shell weren't checked against measurement, but in r²SCAN Eu's lay 1.1 and 2.9 eV nearer the valence band, in two crystals, than an empirical model of spectra puts them; formation energies were 0.5 eV off for Schottky and Frenkel pairs, nearly all in halides, and a like calculation of neutral oxygen vacancies was 0.8 eV off."}, "notes": ["Charges from +2 to −2 were calculated, in a supercell of 54 atoms whose images lie 10.5 Å apart. There, at one mean-value k-point, away from Γ, VASP relaxed 16 defect structures with PBEsol, and then, with r²SCAN+rVV10, the best at each charge that the defect held. A relaxation stops, often at its first step in the second functional, once it is predicted to gain under 4 meV more in the first or 8 meV in the second, and that gain is counted. One that runs out of steps may have up to 50 meV left. The size correction (after Kumagai and Oba) uses a static permittivity of 7.6.", "Where Eu has a partly filled d or f shell, its levels are less sure, since r²SCAN misplaces such a shell. Spin–orbit coupling is left out, though it is strong in the f shell of Eu.", "The remaining notes are on the crystal's structure and ground state.", "The gap in r²SCAN+rVV10 is typically 20 to 30% too narrow, by our tests."], "caution": "Some of these results are doubtful; see the notes after them.", "values": {"host_band_gap_eV": 3.6, "stable_charges": [2, 1, 0, -1], "transition_levels": [{"charges": "+2/+1", "above_valence_band_eV": 0.46, "below_conduction_band_eV": 3.15}, {"charges": "+1/0", "above_valence_band_eV": 2.61, "below_conduction_band_eV": 1.0}, {"charges": "0/-1", "above_valence_band_eV": 3.21, "below_conduction_band_eV": 0.39}], "formation_energy_with_fermi_level_at_valence_band_top_eV": {"+2": -1.14, "+1": -0.69, "0": 1.92, "-1": 5.13}, "formation_energy_with_fermi_level_in_mid_gap_eV": 1.12, "growth_for_these_energies": {"favours_the_defect": "most", "chemical_potentials_from_elements_at_0_K_eV": {"Eu": -3.98, "Li": -1.74}, "in_equilibrium_with": ["the phases into which the crystal would decompose, in its place", "solid Li₂TiS₃ from Alexandria", "solid LiEu₄S₅ (structure by analogy)", "solid LiTiS₂ from the Materials Project"]}, "unpaired_electrons": {"+2": 6, "+1": 7, "0": 8, "-1": 7}, "capture_of_a_carrier": {"charge_before": 0, "captures": "hole", "zero_phonon_line_eV": 2.61, "relaxation_energy_eV": 0.39, "mean_phonon_energy_meV": 30, "huang_rhys_factor": null, "classical_barrier_to_nonradiative_capture_eV": 3.2, "emission_peak_if_radiative_eV": 2.22, "emission_width_at_300_K_eV": 0.35}}, "structure": {"cell": {"a": 6.075}, "sites": [["Li", "3c", 0, 0.5, 0.5], ["Tl", "1a", 0, 0, 0], ["Ti", "1b", 0.5, 0.5, 0.5], ["S", "4e", 0.2869, 0.2869, 0.2869]], "relaxed_in": "r²SCAN+rVV10", "starting_structure": "a calculated one, made by putting other elements into a structure from the Materials Project or the Crystallography Open Database and relaxing it with the learned potential PET-OMat"}, "ground_state": {"method": "r²SCAN+rVV10", "program": "our DFT code", "energy_above_hull_meV_per_atom": 75, "magnetic_order": "none"}, "notes_on_the_results": {"notes": ["Aligned by the mean electrostatic potential, HSE06's valence-band top lies 0.31 eV below r²SCAN+rVV10's, and its conduction-band bottom 0.39 eV above r²SCAN+rVV10's, whose gap is 2.91 eV with the supercell's settings. These values leave out spin–orbit coupling, which narrows the ground state's gap by 0.07 eV. Unless it is said below, a deep level stays put while those edges move, so its depth changes by that edge's shift.", "At a charge of +2, with six unpaired electrons and 93% of the atoms' spin on one Eu, it has 4 S at 2.79 Å, where Li had 4 S at 2.53 Å and 2 Ti at 3.04 Å (of which 2 Ti are now 3.43 Å away), and lies 0.7 Å off the site. At a charge of +1, with seven unpaired electrons and 97% of the atoms' spin on one Eu, it has 4 S at 2.85 Å and 2 Ti at 3.39 to 3.45 Å, where Li had 4 S at 2.53 Å and 2 Ti at 3.04 Å, and lies 0.8 Å off the site, and one S atom has moved 0.8 Å away from the defect's site. At a charge of 0, with eight unpaired electrons and 87% of the atoms' spin on one Eu, it has 4 S at 2.83 Å and 2 Ti at 3.33 Å, where Li had 4 S at 2.53 Å and 2 Ti at 3.04 Å. At a charge of −1, with seven unpaired electrons and 83% of the atoms' spin on one Eu, it has 4 S at 2.83 Å and 2 Ti at 3.32 to 3.35 Å, where Li had 4 S at 2.53 Å and 2 Ti at 3.04 Å.", "These energies put the crystal 75 meV per atom above its competing phases of other formulas, so it is taken as level with them, which narrows the chemical potentials' range or fixes them.", "At a charge of 0 the defect can capture a hole from the valence-band top, which frees 2.61 eV. The atoms then move, by 10.6 amu^½ Å in mass-weighted distance, and give 0.39 eV to phonons, so the emission peaks at 2.22 eV. Of that relaxation, 0.18 eV is the correction for the cell's size, mostly for the ions' polarisation beyond it. The motion and its forces are only those within the cell. By the forces that set off that motion, the phonons' mean energy is 30 meV, and so the Huang–Rhys factor is 13. That makes the band 0.26 eV wide at half its height in the cold, and 0.35 eV at 300 K. The two states' parabolas cross 3.2 eV up, which is the classical barrier to capture without light. Any error in HSE06's gap passes into these energies. Stiff modes rule the phonons' mean energy, and far softer ones the atoms' motion, so that Huang–Rhys factor can't be trusted. This isn't the light of a transition within Eu's own d or f shells, which wasn't calculated. The hole is taken from its band's edge, though by this method it first traps itself in this crystal, by 0.55 eV, which would lower the zero-phonon line by as much. In our tests in GaN, this method's emission peaks were 0.15 to 0.9 eV too low.", "With the Fermi level less than 0.69 eV above the valence-band top its energy is below zero, so it would form until it had pushed the Fermi level back. No growth is in equilibrium with so unstable a crystal. Its own atoms' chemical potentials are on average 0.08 eV higher than those that are used, and one element's may be many times that, which would shift the formation energies, but not the levels.", "By this method, the last hole at a charge of +2 is bound hardly more deeply, if at all, than one that traps itself in the perfect crystal, which gains 0.55 eV with its self-interaction avoided. So it may belong or pass to the host, and that charge may not be stable. Each charge's spin was set by Hund's rule. Only the nearest neighbours are listed, so longer bonds may be left out. In such a compound of Tl, HSE06's gap may be too wide as well as too narrow, and the levels' depths err with it. The edges' error also passes into the formation energies of charged states, and of those with a shallow or localised carrier."]}, "run_times": {"this_property": ["Our DFT code, r²SCAN single point, 2 runs (9 atoms): 7 s (256 k-points) and 8 s (54 k-points) on 4 vCPUs (AMD EPYC).", "Our DFT code, r²SCAN single point with band energies, 3 runs (9 atoms): from 8 s (54 k-points, bands at 19 k-points) to 8 s (5×5×5 k-mesh, bands at 4 k-points) on 4 vCPUs, summing to 24 s.", "Our DFT code, HSE06 single point with band energies, 2 runs (9 atoms, 54 k-points): 23 s (bands at 2 k-points) and 30 s (bands at 1 k-point) on 16 vCPUs (Intel Xeon).", "Our DFT code, r²SCAN DFPT Γ-point phonons, permittivity and Born charges with their ground state (9 atoms, 5×5×5 k-mesh, further k-points of its own for the field's response): 20 s on 16 vCPUs (Intel Xeon).", "pydefect, finite-size charge corrections, 17 runs: 2 to 3 s each on 4 vCPUs (AMD EPYC), summing to 37 s.", "Its runs, timed or not, include those on the perfect crystal, and any on an element, but not those behind its hull of competing phases."]}}